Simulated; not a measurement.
{"formula": "Sr2Cu3ZnGa4", "space_group": "P-4m2", "property": "electric field gradients and quadrupole couplings", "method": {"name": "r²SCAN", "program": "dft", "known_error": "In our tests on 74 crystals, 83 quadrupole couplings of various elements lay typically 10% from the measured ones, and within 25% four times in five, though small ones can be far off."}, "caution": "Some of these results are doubtful; see the notes after them.", "values": {"sites": null}, "structure": {"cell": {"a": 4.284, "c": 10.371}, "sites": [["Sr", "2g", 0, 0.5, 0.2502], ["Cu", "1a", 0, 0, 0], ["Cu", "2g", 0, 0.5, 0.6258], ["Zn", "1b", 0.5, 0.5, 0], ["Ga", "1c", 0.5, 0.5, 0.5], ["Ga", "1d", 0, 0, 0.5], ["Ga", "2g", 0, 0.5, 0.8703]], "relaxed_in": "r²SCAN", "starting_structure": "a calculated one from the Alexandria database"}, "ground_state": {"method": "r²SCAN", "program": "dft", "energy_above_hull_meV_per_atom": 58, "magnetic_order": "none"}, "notes_on_the_results": {"notes": ["The gradients are for atoms at rest. Vzz is the tensor's principal value of largest size, in 10²¹ V/m², and η its asymmetry. C_Q is the size of eQVzz/h, for ⁶³Cu, which has spin 3/2 and Q = −220 mb (Stone, IAEA, INDC(NDS)-0833, 2021). A site's number counts its element's sites in the structure's order. None is given as a value, since a gradient at Cu didn't settle.", "The gradient at Cu1 didn't settle, since its Vzz of about +0.40 changes by 0.11 on a coarser mesh of k-points.", "At Cu2, Vzz = −0.56 along c (towards a neighbouring Ga) and η = 0.26, so ⁶³Cu has C_Q = 2.96 MHz and its NQR line at 1.50 MHz. A coarser mesh of k-points changes it by 13%.", "By Löwdin's projections, Cu2's d orbitals hold 9.70 electrons, and dxy + dx²−y² − (dxz + dyz)/2 − dz² is −0.02, with z along the axis of Vzz. These counts move charge from anions to cations, so they compare only between sites with like neighbours, and to about 0.03 electron. A positive imbalance makes Vzz more positive, but uneven p orbitals, which aren't counted, often outweigh it.", "Vzz at other sites: Sr +1.98, Zn −0.35, Ga1 −3.14, Ga2 −3.24, Ga3 −1.07 (with η = 0.99, so of unsure sign). Vzz at Zn is unsure, since it changes much with the k-points.", "At another element's site that isn't called unsure, a coarser mesh of k-points may change the gradient by up to a quarter, or by 0.04 × 10²¹ V/m² where it is small."]}, "run_times": {"this_property": ["r²SCAN single point with electric field gradients (10 atoms, 2,048 k-points): 39 s on 16 vCPUs (AMD EPYC).", "r²SCAN single point with electric field gradients (10 atoms, 968 k-points): 62 s on 4 vCPUs (AMD EPYC).", "r²SCAN single point (10 atoms, 486 k-points): 62 s on 4 vCPUs (AMD EPYC).", "Together these used 19 vCPU-minutes."]}}